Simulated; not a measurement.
{"formula": "C8H4CaO4", "space_group": "P2_1/c", "property": "Bader charges", "method": {"name": "r²SCAN+rVV10, with Bader's analysis of the density", "program": "our DFT code", "known_error": "In our tests on over 100 crystals, our DFT code's and VASP's mean charges of an element differed by 0.01 e in the median, and by about 0.3 e at most, in perchlorates, where our DFT code's match a calculation with all the electrons."}, "notes": ["Sites are numbered by element in the order of the structure's list, and are given only where an element's atoms differ by 0.05 e or more.", "A Bader charge is not an oxidation state: in a salt it's usually smaller, and in an alloy it also counts how the atoms share the space.", "Our own script averages the atoms' charges, and gives any maximum of the density on a bond between two like atoms of a non-metal or metalloid to those atoms.", "The remaining notes are on the crystal's structure and ground state.", "The gap in r²SCAN+rVV10 is typically 20 to 30% too narrow, by our tests."], "structure": {"cell": {"a": 13.388, "b": 6.575, "c": 9.538, "beta": 109.14}, "sites": [["Ca", "4e", 0.0153, 0.0373, 0.3177], ["H", "4e", 0.2807, 0.7137, 0.9921], ["H", "4e", 0.3588, 0.106, 0.7229], ["H", "4e", 0.4624, 0.6457, 0.5583], ["H", "4e", 0.5011, 0.1969, 0.1743], ["C", "4e", 0.1133, 0.6308, 0.5368], ["C", "4e", 0.1579, 0.2067, 0.6675], ["C", "4e", 0.2199, 0.532, 0.5785], ["C", "4e", 0.2419, 0.1606, 0.1435], ["C", "4e", 0.2996, 0.6392, 0.5457], ["C", "4e", 0.343, 0.2424, 0.1757], ["C", "4e", 0.4007, 0.5592, 0.5815], ["C", "4e", 0.4225, 0.1321, 0.1468], ["O", "4e", 0.0647, 0.6384, 0.6296], ["O", "4e", 0.0801, 0.7094, 0.409], ["O", "4e", 0.116, 0.0745, 0.57], ["O", "4e", 0.1332, 0.2244, 0.7834]], "relaxed_in": "r²SCAN+rVV10", "starting_structure": "a measured one from the Crystallography Open Database"}, "values": {"mean_charges_e": {"Ca": 1.66, "H": 0.06, "C": 0.42, "O": -1.31}, "charges_of_unlike_sites_e": {"C1": 1.75, "C2": 1.74, "C3": -0.01, "C4": -0.02, "C5": -0.03, "C6": -0.02, "C7": -0.04, "C8": -0.04}, "mean_basin_volumes_Å3": {"Ca": 11.4, "H": 7.2, "C": 9.8, "O": 15.3}}, "ground_state": {"method": "r²SCAN+rVV10", "program": "our DFT code", "energy_above_hull_meV_per_atom": 173, "magnetic_order": "none"}, "notes_on_the_results": {"notes": ["The basins leave out 10% of the cell, where the density is under 0.001 electrons per bohr³."]}, "run_times": {"this_property": ["Our DFT code, r²SCAN+rVV10 single point with Bader charges (68 atoms, 50 k-points): 42 s on 16 vCPUs (AMD EPYC)."]}}